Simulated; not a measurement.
{"film": "W", "face": "W(110)", "precursor": "W((CH3)3CN)2(N(CH3)2)2", "co_reactants": ["O2", "NH3"], "about": "A calculated cycle of thermal atomic layer deposition (ALD), in growth on one face of the film itself, so it says nothing of nucleation on another material. Its values are calculated, and use a measurement only where they say so. The precursor and the process may never have been tried, and volatility wasn't calculated. * marks an adsorbed species, (g) a gas and (s) a solid. Formulas show which atoms are joined, and no multiple bonds.", "caveat": "In rev-vdW-DF2's tests of this slab with Cl, CO and an adatom, a finer k-mesh than the energies' moved an energy of adsorption by up to 0.04 eV (2.1%), a wider cell (where the site was the same) by 0.010 eV (0.5%), and more held layers by 0.02 eV (0.8%), where the percentages are of those energies' mean size.", "series": ["Thermal ALD on W(110) with O2 and then NH3, in which the metal's precursor changes", "Thermal ALD on W(110) from W((CH3)3CN)2(N(CH3)2)2, in which the co-reactant changes", "Thermal ALD from W((CH3)3CN)2(N(CH3)2)2 and O2 and then NH3, in which the film or its face changes"], "conditions": "W((CH3)3CN)2(N(CH3)2)2 at 10 Pa for 2 s, then O2 at 100 Pa for 10 s, then NH3 at 100 Pa for 10 s, each followed by 5 s in vacuum.", "method": {"slab": "The slab was cut from the crystal at rev-vdW-DF2's lattice (a = 3.172 Å), and is 6.7 Å thick, with its lowest 50% of atoms held.", "dft": "Plane-wave PAW DFT in our DFT code. Each adsorbed fragment and each step was calculated alone on a slab about 11 to 14 Å wide. Learned potentials proposed poses and paths, and rev-vdW-DF2 gave the structures and the adsorbates' harmonic vibrations. r²SCAN+rVV10, optB88-vdW and RPBE are single points on those. optB88-vdW is close kin to rev-vdW-DF2, so their agreement shows little. RPBE has no dispersion, and can leave a molecule unbound on those structures, which acts as a false barrier to its landing, so its kinetics means little for bulky precursors.", "network": "The steps were listed by rule: the loss of each ligand, the scissions of small fragments, chosen transfers of H and of ligands, and the ways to volatile products. A step outside that list may be faster. A metal complex or silane that any of our cycles doses is taken only in the pose in which it lands, even where a step makes it on the face. Some have a form that is lower by 0.2 to about 2 eV, so such a step can be far too slow. A larger ligand breaks down only by the one or two routes that a rough search with the learned potential PET-MAD found easiest, and takes H in one order. That choice matters: for one Ru precursor, adding other cycles' carbon fragments cut the growth 7 to 600 times, and the precursor's own deposition thousands of times.", "rates": "Harmonic transition-state theory, on the adsorbates' own modes less a saddle's lowest, with those under 50 cm⁻¹ raised to that, and ideal gases with their full entropy. There's no tunnelling, and equivalent paths count once. Diffusion and a molecule's landing in its adsorbed state are assumed to have no barrier. An atom joins or leaves a solid, with no barrier, as a bare adatom. On a flat face a lone one usually lies well above the solid, so the last ligand may leave more easily at a real step or island. A metal atom can also do so with one of the face's O, as at a kink, and in a further run with one halogen. Either can give etching, which may or may not be real. Where DFT's layers of a compound film's own elements, or of Al or Zn, gather into islands, atoms also pass straight between those and the solids, which can speed etching as well as growth, though a step's values are a lone adatom's. Other atoms first have to leave theirs.", "simulation": "Our own mean-field rate equations, with 15 sites a nm² and nothing fitted to measurements, ran from the clean face for up to 100 cycles. Residues can go on building up for thousands, so even a growth that isn't marked as still changing may later fall, or stop. By-products never return, one with a metal, Si or B but no C or H leaves no faster than its vapour pressure in that functional allows (where it isn't also a reactant, and the calculated solids and 100 Pa of O2 can make it up; RPBE's is often many powers of ten above the others', and can give false etching), and the face keeps its structure. In a cycle, residues stay on top and block the face, and a solid that their chemical potentials favour is only noted. The precursor was also run by itself, on the steps that all its cycles on this face share, and once more with its metal's carbides, nitrides, oxides and phosphides free to grow and one atomic layer of the film within reach. Any carbon of its own can also become graphite, with no barrier, in a third such run, and in no other. In those three its own O, and its N except on a nitride, are crowded as its other fragments are. No other solid has a surface of its own, so the model can miss the growth of an oxide that ends a real window. The cycles ended sooner only where they repeated exactly, or were very slow to integrate. Any others are marked as still changing if their deposit varied by over 5% plus 0.005 atoms a nm² in the last 30, unless they swing. A swing's mean can depend on the time steps. Bare foreign adatoms that are under 1e-20 a site name no solid, unless the face also holds islands of them, or bare carbon chains.", "crowding": "A fragment's binding weakens as in DFT's layers of it, or of one with the same two or more atoms other than H, and steeply beyond the densest, which a small cell can make too sharp for a large ligand. Any other, and NH3, is raised by the layer's spreading pressure times its van der Waals footprint, and if it's volatile by at most its binding. Any attraction in DFT's layers is left out, unless single atoms gather into islands. A gas with a calculated vapour pressure counts as volatile above 1e-4 Pa, a sharp switch that can itself start or stop the growth. Only this cycle's own layers lend their curves, so another cycle on this face may crowd the same fragment differently. A molecule that may lie on top of the layer takes almost no room, so one that evaporates slowly can pile up past a layer. A metal complex's saddle is raised as its reactants are, and any other by the mean of its two sides. There are no hydrogen bonds between unlike species, so NH3 and H2O are hindered too much. In 5678 of our rev-vdW-DF2 calculations of a fragment or a saddle in a layer of another, made after this rule was chosen, the mean rise was 0.52 eV, and 0.80 eV by this rule, whose mean error was 0.50 eV (77% of the rises' mean size). 40% of those layers were of O, CO, Cl or F, and 75% on pure metals. A full layer can jam, since a step's products need their whole size in it, which can give a false lack of growth. Growth can be very sensitive to those sizes: making one residue 7% smaller cut one cycle's a hundredfold, and giving fragments that differ only in H their own sizes, in place of one, moved some onsets by over 200 K, in several functionals alike. The model also assumes that H crowds only H, that bare metal atoms crowd only each other, that a co-reactant's own O, N, halogen, Si, B, Al or Zn species crowd only each other (but for O beside a halide or oxide precursor), and that all the rest crowd each other. In DFT's layers those groups do crowd each other. The assumption stands in for a real layer's defects and for reactions on top of it, so the groups' amounts can add up to more than a real face holds. One further run has a single group. Where a layer was calculated in two cells, and its lone fragment binds more strongly in the wider one than in the narrower, that gain is left out, as is any smaller repulsion."}, "checks_against_measurements": ["This model missed our pass mark against published processes (70% of each outcome right, and temperatures within 50 K, better than guessing their median and 75% in order). So did an earlier version, whose cases guided its changes. It ran at its own doses, on flat faces, and is fitted to no case, but wasn't built blind to any. Growth counted, self-limited or not, at any temperature that the paper tried, unless one foreign solid stayed favoured. The figures are rev-vdW-DF2's. Its new cases are too few for a pass. Of 6 processes that grew the metal, it grew it in 3, but all of those are just old cases with one more dose. In 6 that grew an oxide or a nitride, it grew no metal, but nothing else either. For 7 precursors, its temperatures of decomposition were a mean 219 K from the published ones (42% of the absolute temperature; +162 K with its sign), or 120 K (23%; +40 K) if their carbon can become graphite, against 85 K for guessing their median. Many of the published ones are only upper bounds, and one is disputed. On the old cases, which are no test of the changes, it grew the metal in 19 of the 24 that did (RPBE in 4, and rev-vdW-DF2 in 2 if every adsorbate crowds every other), and wrongly in 3 of the 11 that didn't. It was off by 78 K (16%; +58 K) in 18 lowest reported temperatures of growth, against 47 K for guessing, and by 267 K (50%; +255 K) in 8 of decomposition, or 126 K (24%; +37 K) with graphite, against 86 K. Temperatures outside 50 to 650 °C count as those ends, and without graphite 9 of the 15 precursors didn't decompose below 650 °C. Most of the processes that grew the metal burn the ligands of Ru, Rh or Ir, and none confirms the model's growth from a chloride, or of a silicide or an aluminide.", "The model also missed our pass mark on published processes for Co, Cu, Ni, Pt, W and four nitrides, with no silicide or aluminide among them. They were listed beforehand, but the model was then changed after runs on closely related cycles, and a few weren't calculated. In rev-vdW-DF2 it grew the metal in 13 of 15 that did (7 if every adsorbate crowds every other, and 4 in RPBE), though two of those were only a Cu precursor's own decomposition. The count stayed at 13 until more of nitrogen's steps were added, which made it 14, but that came after these results had been seen, so the gain is no test. It grew the metal in just 2 of 12 more that had been set aside as poorer tests. It grew a conducting nitride in 2 of 10 that did, and only from 450 °C. Of 28 that gave an oxide, another nitride or nothing, it wrongly grew the conductor in 11 (4 with that crowding), and nothing in 14. With O₂ or O₃ as the only co-reactant, all 12 processes of Co, Cu, Ni and W really gave oxides, but it gave the metal in 7. It was off by a mean 122 K (23% of the absolute temperature; +89 K with its sign) in 11 lowest reported temperatures of growth, most of all on the nitrides, against 79 K for guessing their median. In 11 temperatures of decomposition, many only bounds and none on Cu or Ni, it was off by 264 K (51%; +264 K), or 135 K (26%; +84 K) with graphite, against 66 K. Those figures count as 650 °C the 2 that didn't grow below that, and the 7 that didn't decompose (1 with graphite).", "Against the tabulated enthalpies of 26 whole reactions of 12 precursors (halides, carbonyls and RuO₄), for each molecule of precursor, the mean absolute error was 1.57 eV (47% of the mean size) in rev-vdW-DF2, 1.59 (47%) in r²SCAN+rVV10, 1.94 (57%) in optB88-vdW and 1.76 (52%) in RPBE. Every one was too far uphill in every method, so the methods' spread doesn't show this error. VASP repeated three of them in all but RPBE, and was a further 0.05 to 0.36 eV uphill (2% to 13% of the error). In rev-vdW-DF2, 93 differences between them of over 0.3 eV (5.1 on average) were 15% off, and 95% had the right sign. So rev-vdW-DF2 missed our pass mark (0.5 eV and 15%). For 3 that burn two precursors' ligands, the mean absolute error was 5.53 eV (8.9% of the mean size) in rev-vdW-DF2, 4.46 (7.1%) in r²SCAN+rVV10, 5.67 (9.1%) in optB88-vdW and 4.88 (7.8%) in RPBE. So rev-vdW-DF2 missed our pass mark (the same).", "Against 15 barriers of small molecules on Ru, Rh, Ir and NiAl, derived from measurements (three are those of functionals that match molecular beams, one of them RPBE), the mean absolute error was 0.41 eV (46% of the mean size) in rev-vdW-DF2, 0.50 (55%) in r²SCAN+rVV10, 0.35 (39%) in optB88-vdW and 0.16 (18%) in RPBE. On average rev-vdW-DF2 put the 7 from the gas 0.56 eV (77%) too low, the 5 splittings on the surface 0.29 eV (31%) too low and the 3 recombinations 0.28 eV (22%) too high. In rev-vdW-DF2, 29 differences between them of over 0.2 eV (0.87 on average) were 58% off, and 86% had the right sign. So rev-vdW-DF2 missed our pass mark (0.2 eV and 25%, with differences under 50% off and 85% right in sign). RPBE met it. Trends between faces are barely tested. No measured case had a halogen, a precursor or a large ligand, or was on Mo or a silicide.", "Against 9 binding energies of H, O and small molecules on Ru, Rh and Ir, derived from measurements, the mean absolute error was 0.33 eV (29% of the mean size) in rev-vdW-DF2, 0.49 (43%) in r²SCAN+rVV10, 0.33 (29%) in optB88-vdW and 0.29 (25%) in RPBE. In rev-vdW-DF2, all of them were too strong. RPBE's error is mostly that of NH₃ and two alkanes, which it binds too weakly or not at all. In rev-vdW-DF2, 7 differences between them of over 0.2 eV (0.61 on average) were 25% off, and 100% had the right sign. So rev-vdW-DF2 missed our pass mark (0.2 eV and 25%, with differences under 50% off and 85% right in sign). Trends between faces are barely tested. No measured case had a halogen, a precursor or a large ligand, or was on Mo or a compound."], "this_network": {"fragments": 105, "steps": {"with a saddle": 201, "with no saddle on their lowest proposed path": 3, "with an estimated top": 2}, "layers": 18}, "how_steps_are_given": "Each functional's list is the reaction energy and the barrier (electronic, in eV), and log10 of the rate constant per second at 200, 300 and 400 °C. All are for the bare face, and count from reactants that lie apart, so crowding changes them. A rate is the constant times each reactant's coverage, and a landing's is for one site at its dose's pressure. The bonds and the prefactor are rev-vdW-DF2's, and the prefactor goes with the electronic barrier at 300 °C. The lists of fastest steps rank only scissions, chosen transfers and desorption, and not additions or most other reverse steps, which may be faster.", "cycle": {"simulation": "rev-vdW-DF2's at 450 °C", "outcome": "self-limited growth", "its last cycle's balance for each W atom, to two figures, without traces but with side reactions, which an endless supply of gas can make huge": "W((CH3)3CN)2(N(CH3)2)2(g) + 11 O2(g) → W(s) + 9.7 CO2(g) + 2.3 CO(g) + 15 H2(g) + 2 N2(g)", "route": "One closed route along that cycle's net flows, for one unit of W. Others run beside it, so its net reaction needn't be the balance. On balance this route takes up no NH3.", "net": {"reaction": "W((CH3)3CN)2(N(CH3)2)2(g) + 6 O2(g) → W(s) + 12 CO(g) + 15 H2(g) + 2 N2(g)", "electronic energy, and free energy at 200, 300 and 400 °C with each gas at 1 bar, in eV": {"rev-vdW-DF2": [-2.82, -20.84, -23.84, -26.86], "r²SCAN+rVV10": [-0.59, -18.61, -21.61, -24.64], "optB88-vdW": [-3.63, -21.65, -24.65, -27.68], "RPBE": [-5.1, -23.12, -26.12, -29.14]}, "agreement": "The functionals agree on the sign at 300 °C, where they differ by up to 4.51 eV, or 19% of its mean size.", "by_other_methods": {"about": "Enthalpy at 298 K, partly from measurement. The gases and the solid's free atoms are in each method, in Gaussians, with rev-vdW-DF2's vibrations. The atoms condense by their elements' measured enthalpies of sublimation (CRC Handbook, 2000), and a compound forms from its elements in rev-vdW-DF2. It has no spin–orbit coupling, whose lowering of a heavy atom would put deposition further downhill. No rate or simulation uses it. Against the tabulated enthalpies of 12 reductions of gaseous halides and oxides by H₂, the mean absolute error was 0.46 eV (20% of the mean size) in ωB97M-V, 0.55 (23%) in ωB97M(2) and 0.35 (15%) in CCSD(T). So ωB97M-V missed our pass mark (0.5 eV and 15%). On the 26 reactions by which the slabs' methods were checked, the mean absolute error was 0.72 eV (21% of the mean size) in ωB97M-V, 0.85 (25%) in ωB97M(2) and 0.32 (9.4%) in CCSD(T). On the 3 that burn ligands, the mean absolute error was 1.68 eV (2.7% of the mean size) in ωB97M-V, 1.68 (2.7%) in ωB97M(2) and 0.32 (2.1%) in CCSD(T) (on the 1 that gave a value). No scored case had Rh or Ir.", "enthalpy_at_25_°C_eV": {"ωB97M-V": -11.04, "ωB97M(2)": -10.53}}}, "doses": [{"dose": "W((CH3)3CN)2(N(CH3)2)2", "sum": "W((CH3)3CN)2(N(CH3)2)2(g) + 12 O* → W(s) + 12 CO(g) + 15 H2(g) + 2 N2(g)", "steps": [{"step": "W((CH3)3CN)2(N(CH3)2)2(g) → W((CH3)3CN)2(N(CH3)2)2*", "rev-vdW-DF2": [-4.58, 0.0, 3.6, 3.6, 3.5], "r²SCAN+rVV10": [-5.2, 0.0, 3.6, 3.6, 3.5], "optB88-vdW": [-4.61, 0.0, 3.6, 3.6, 3.5], "RPBE": [-0.61, 0.0, -0.2, -1.4, -2.1]}, {"step": "W((CH3)3CN)2(N(CH3)2)2* → W((CH3)3CN)2(N(CH3)2)* + N(CH3)2*", "rev-vdW-DF2": [-0.97, 0.19, 12.0, 12.3, 12.5], "r²SCAN+rVV10": [-1.11, 0.18, 12.1, 12.4, 12.6], "optB88-vdW": [-0.86, 0.2, 11.9, 12.2, 12.5], "RPBE": [-1.41, 0.0, 13.0, 13.1, 13.1], "bonds_at_the_saddle": "W–N 3.57 Å", "log10_prefactor": 14.0}, {"step": "W((CH3)3CN)2(N(CH3)2)* → W((CH3)3CN)2* + N(CH3)2*", "rev-vdW-DF2": [-0.44, 0.96, 2.8, 4.5, 5.7], "r²SCAN+rVV10": [-0.4, 1.01, 2.3, 4.1, 5.3], "optB88-vdW": [-0.46, 1.0, 2.4, 4.1, 5.4], "RPBE": [-0.55, 1.39, -1.8, 0.7, 2.5], "bonds_at_the_saddle": "W–N 2.59 Å", "log10_prefactor": 12.9}, {"step": "W((CH3)3CN)2* → W(CH3C(CH2)(CH3)N)((CH3)3CN)* + H*", "rev-vdW-DF2": [-0.76, 0.68, 6.2, 7.1, 7.8], "r²SCAN+rVV10": [-1.08, 0.5, 8.2, 8.8, 9.2], "optB88-vdW": [-0.46, 0.98, 3.1, 4.5, 5.6], "RPBE": [0.06, 1.5, -2.4, 0.0, 1.7], "bonds_at_the_saddle": "C–H 1.41 Å", "log10_prefactor": 13.2}, {"step": "W(CH3C(CH2)(CH3)N)((CH3)3CN)* → W((CH3)3CN)* + CH3C(CH2)(CH3)N*", "rev-vdW-DF2": [-0.15, 0.86, 5.2, 6.9, 8.0], "r²SCAN+rVV10": [-0.23, 1.01, 3.6, 5.5, 6.9], "optB88-vdW": [-0.17, 0.74, 6.5, 7.9, 8.9], "RPBE": [-0.37, 0.4, 10.2, 10.9, 11.5], "bonds_at_the_saddle": "W–C 3.19 Å", "log10_prefactor": 14.5}, {"step": "W((CH3)3CN)* → W(CH3C(CH2)(CH3)N)* + H*", "rev-vdW-DF2": [-0.2, 0.68, 6.5, 7.6, 8.3], "r²SCAN+rVV10": [-0.3, 0.7, 6.3, 7.4, 8.2], "optB88-vdW": [-0.15, 0.75, 5.8, 7.0, 7.8], "RPBE": [-0.17, 0.72, 6.1, 7.2, 8.0], "bonds_at_the_saddle": "C–H 1.49 Å", "log10_prefactor": 13.5}, {"step": "W(CH3C(CH2)(CH3)N)* → W* + CH3C(CH2)(CH3)N*", "rev-vdW-DF2": [-0.29, 0.15, 11.0, 11.3, 11.5], "r²SCAN+rVV10": [-0.36, 0.14, 11.1, 11.4, 11.6], "optB88-vdW": [-0.22, 0.16, 10.8, 11.1, 11.4], "RPBE": [-0.25, 0.21, 10.4, 10.8, 11.0], "bonds_at_the_saddle": "W–C 2.58 Å", "log10_prefactor": 12.6}, {"step": "CH3C(CH2)(CH3)N* → CH3C(CH3)N* + CH2*", "times": "2", "rev-vdW-DF2": [-0.38, 0.55, 8.2, 9.2, 9.8], "r²SCAN+rVV10": [-0.45, 0.53, 8.4, 9.3, 9.9], "optB88-vdW": [-0.34, 0.59, 7.8, 8.8, 9.5], "RPBE": [-0.37, 0.59, 7.7, 8.7, 9.5], "bonds_at_the_saddle": "C–C 2.09 Å", "log10_prefactor": 14.0}, {"step": "CH3C(CH3)N* → CH3C(CH2)N* + H*", "times": "2", "rev-vdW-DF2": [-0.7, 0.57, 8.0, 8.9, 9.5], "r²SCAN+rVV10": [-0.9, 0.59, 7.8, 8.7, 9.3], "optB88-vdW": [-0.58, 0.65, 7.2, 8.2, 8.9], "RPBE": [-0.59, 0.64, 7.3, 8.3, 9.0], "bonds_at_the_saddle": "C–H 1.54 Å", "log10_prefactor": 13.9}, {"step": "CH3C(CH2)N* → CH3C(CH)N* + H*", "times": "2", "rev-vdW-DF2": [-0.54, 0.35, 10.4, 10.9, 11.2], "r²SCAN+rVV10": [-0.64, 0.35, 10.4, 10.9, 11.3], "optB88-vdW": [-0.54, 0.39, 10.0, 10.6, 11.0], "RPBE": [-0.55, 0.37, 10.2, 10.7, 11.1], "bonds_at_the_saddle": "C–H 1.53 Å", "log10_prefactor": 14.0}, {"step": "CH3C(CH)N* → CH3CN* + CH*", "times": "2", "rev-vdW-DF2": [-0.93, 0.64, 7.1, 8.2, 8.9], "r²SCAN+rVV10": [-1.23, 0.55, 8.1, 9.0, 9.6], "optB88-vdW": [-0.84, 0.73, 6.1, 7.3, 8.2], "RPBE": [-0.96, 0.71, 6.3, 7.6, 8.4], "bonds_at_the_saddle": "C–C 1.91 Å", "log10_prefactor": 13.8}, {"step": "N(CH3)2* → CH3NCH2* + H*", "times": "2", "rev-vdW-DF2": [-0.93, 0.49, 8.7, 9.4, 9.9], "r²SCAN+rVV10": [-1.16, 0.49, 8.6, 9.3, 9.8], "optB88-vdW": [-0.8, 0.57, 7.8, 8.7, 9.3], "RPBE": [-0.86, 0.54, 8.1, 8.9, 9.5], "bonds_at_the_saddle": "C–H 1.47 Å", "log10_prefactor": 13.7}, {"step": "CH3NCH2* → CH3NCH* + H*", "times": "2", "rev-vdW-DF2": [-0.7, 0.27, 11.2, 11.6, 11.9], "r²SCAN+rVV10": [-0.89, 0.28, 11.1, 11.5, 11.8], "optB88-vdW": [-0.64, 0.3, 11.0, 11.4, 11.7], "RPBE": [-0.67, 0.29, 11.0, 11.4, 11.7], "bonds_at_the_saddle": "C–H 1.63 Å", "log10_prefactor": 14.0}, {"step": "CH3NCH* → CH3N* + CH*", "times": "2", "rev-vdW-DF2": [-1.26, 0.59, 7.2, 8.2, 8.9], "r²SCAN+rVV10": [-1.36, 0.69, 6.2, 7.4, 8.2], "optB88-vdW": [-1.29, 0.53, 7.8, 8.7, 9.4], "RPBE": [-1.3, 0.57, 7.4, 8.4, 9.1], "bonds_at_the_saddle": "C–N 2.00 Å", "log10_prefactor": 13.4}, {"step": "CH3CN* → CH2CN* + H*", "times": "2", "rev-vdW-DF2": [0.31, 0.92, 4.6, 6.1, 7.1], "r²SCAN+rVV10": [0.25, 0.96, 4.1, 5.7, 6.8], "optB88-vdW": [0.38, 1.0, 3.7, 5.4, 6.5], "RPBE": [0.41, 1.05, 3.2, 4.9, 6.1], "bonds_at_the_saddle": "C–H 1.59 Å", "log10_prefactor": 14.1}, {"step": "CH2CN* → CHCN* + H*", "times": "2", "rev-vdW-DF2": [-0.27, 0.78, 6.0, 7.2, 8.1], "r²SCAN+rVV10": [-0.45, 0.71, 6.8, 7.9, 8.6], "optB88-vdW": [-0.16, 0.89, 4.8, 6.2, 7.2], "RPBE": [-0.13, 0.92, 4.5, 6.0, 7.0], "bonds_at_the_saddle": "C–H 1.43 Å", "log10_prefactor": 14.1}, {"step": "CHCN* → CN* + CH*", "times": "2", "rev-vdW-DF2": [-1.27, 0.35, 9.8, 10.4, 10.8], "r²SCAN+rVV10": [-1.48, 0.36, 9.7, 10.3, 10.8], "optB88-vdW": [-1.31, 0.33, 10.0, 10.6, 11.0], "RPBE": [-1.34, 0.35, 9.8, 10.4, 10.8], "bonds_at_the_saddle": "C–C 1.94 Å", "log10_prefactor": 13.5}, {"step": "CH3N* → CH2N* + H*", "times": "2", "rev-vdW-DF2": [-0.19, 0.52, 8.1, 8.8, 9.3], "r²SCAN+rVV10": [-0.3, 0.49, 8.4, 9.1, 9.6], "optB88-vdW": [-0.13, 0.6, 7.2, 8.1, 8.7], "RPBE": [-0.11, 0.62, 7.0, 7.9, 8.6], "bonds_at_the_saddle": "C–H 1.56 Å", "log10_prefactor": 13.4}, {"step": "CH2N* → HCN* + H*", "times": "2", "rev-vdW-DF2": [-0.84, 0.38, 10.5, 10.9, 11.3], "r²SCAN+rVV10": [-1.12, 0.27, 11.6, 11.9, 12.1], "optB88-vdW": [-0.72, 0.49, 9.3, 10.0, 10.5], "RPBE": [-0.79, 0.45, 9.7, 10.3, 10.7], "bonds_at_the_saddle": "C–H 1.45 Å", "log10_prefactor": 14.3}, {"step": "HCN* → CN* + H*", "times": "2", "rev-vdW-DF2": [-0.06, 1.19, 2.1, 4.1, 5.5], "r²SCAN+rVV10": [-0.16, 1.24, 1.5, 3.6, 5.1], "optB88-vdW": [-0.03, 1.22, 1.8, 3.8, 5.3], "RPBE": [-0.04, 1.24, 1.5, 3.6, 5.1], "bonds_at_the_saddle": "C–H 1.61 Å", "log10_prefactor": 14.5}, {"step": "CN* → C* + N*", "times": "4", "rev-vdW-DF2": [-0.63, 1.5, -2.3, 0.4, 2.3], "r²SCAN+rVV10": [-0.75, 1.57, -3.1, -0.3, 1.8], "optB88-vdW": [-0.63, 1.48, -2.1, 0.6, 2.5], "RPBE": [-0.54, 1.49, -2.2, 0.5, 2.4], "bonds_at_the_saddle": "C–N 1.85 Å", "log10_prefactor": 13.6}, {"step": "CH2* → CH* + H*", "times": "2", "rev-vdW-DF2": [-0.88, 0.18, 11.9, 12.1, 12.2], "r²SCAN+rVV10": [-1.08, 0.09, 12.8, 12.9, 12.9], "optB88-vdW": [-0.86, 0.22, 11.4, 11.7, 11.9], "RPBE": [-0.92, 0.15, 12.2, 12.3, 12.5], "bonds_at_the_saddle": "C–H 1.46 Å", "log10_prefactor": 13.7}, {"step": "CH* → C* + H*", "times": "8", "rev-vdW-DF2": [0.11, 1.28, 0.6, 2.8, 4.4], "r²SCAN+rVV10": [0.01, 1.27, 0.7, 2.9, 4.4], "optB88-vdW": [0.17, 1.33, 0.1, 2.3, 4.0], "RPBE": [0.25, 1.32, 0.2, 2.5, 4.1], "bonds_at_the_saddle": "C–H 1.58 Å", "log10_prefactor": 14.1}, {"step": "C* + O* → CO*", "times": "12", "rev-vdW-DF2": [1.85, 2.49, -13.0, -8.4, -5.2], "r²SCAN+rVV10": [2.06, 2.76, -15.9, -10.8, -7.2], "optB88-vdW": [1.81, 2.45, -12.6, -8.0, -4.9], "RPBE": [1.53, 2.36, -11.6, -7.2, -4.2], "bonds_at_the_saddle": "C–O 1.88 Å", "log10_prefactor": 13.5}, {"step": "CO* → CO(g)", "times": "12", "rev-vdW-DF2": [2.05, 2.05, -5.1, -1.4, 1.2], "r²SCAN+rVV10": [2.33, 2.33, -8.1, -3.9, -1.0], "optB88-vdW": [1.95, 1.95, -4.0, -0.5, 1.9], "RPBE": [1.52, 1.52, 0.5, 3.2, 5.1], "log10_prefactor": 16.6}, {"step": "2 H* → H2*", "times": "15", "rev-vdW-DF2": [1.03, 1.07, 2.5, 4.6, 6.0], "r²SCAN+rVV10": [1.21, 1.23, 0.6, 3.0, 4.8], "optB88-vdW": [1.0, 1.05, 2.8, 4.7, 6.1], "RPBE": [1.01, 1.06, 2.7, 4.7, 6.1], "bonds_at_the_saddle": "H–H 1.05 Å", "log10_prefactor": 14.0}, {"step": "H2* → H2(g)", "times": "15", "rev-vdW-DF2": [0.43, 0.43, 10.3, 11.0, 11.5], "r²SCAN+rVV10": [0.58, 0.58, 8.8, 9.7, 10.4], "optB88-vdW": [0.37, 0.37, 11.0, 11.5, 11.9], "RPBE": [0.25, 0.25, 12.2, 12.6, 12.8], "log10_prefactor": 14.8}, {"step": "2 N* → N2*", "times": "2", "rev-vdW-DF2": [2.17, 2.52, -13.3, -8.6, -5.3], "r²SCAN+rVV10": [2.31, 2.74, -15.6, -10.6, -7.0], "optB88-vdW": [2.24, 2.54, -13.4, -8.8, -5.5], "RPBE": [2.15, 2.49, -12.9, -8.3, -5.1], "bonds_at_the_saddle": "N–N 1.79 Å", "log10_prefactor": 13.5}, {"step": "N2* → N2(g)", "times": "2", "rev-vdW-DF2": [1.7, 1.7, -1.6, 1.5, 3.6], "r²SCAN+rVV10": [2.02, 2.02, -5.1, -1.4, 1.2], "optB88-vdW": [1.55, 1.55, 0.0, 2.8, 4.8], "RPBE": [0.9, 0.9, 6.9, 8.5, 9.7], "log10_prefactor": 16.4}, {"step": "W* → W(s)", "reaction_energy_eV": {"rev-vdW-DF2": -1.3, "r²SCAN+rVV10": -1.36, "optB88-vdW": -1.22, "RPBE": -1.2}}]}, {"dose": "O2", "sum": "6 O2(g) → 12 O*", "steps": [{"step": "O2(g) → O2*", "times": "6", "rev-vdW-DF2": [-1.62, 0.0, 5.2, 5.1, 5.1], "r²SCAN+rVV10": [-1.41, 0.0, 5.2, 5.1, 5.1], "optB88-vdW": [-1.65, 0.0, 5.2, 5.1, 5.1], "RPBE": [-1.17, 0.0, 5.2, 5.1, 5.1]}, {"step": "O2* → 2 O*, with no saddle by assumption", "times": "6", "note": "Many starts of O2* fell apart as they relaxed on the learned potential PET-MAD, so the simulation lets it split and rejoin with no saddle, beside any path that has one. DFT didn't test that.", "reaction_energy_eV": {"rev-vdW-DF2": -6.97, "r²SCAN+rVV10": -7.58, "optB88-vdW": -6.98, "RPBE": -6.43}}]}]}, "competing_reactions": {"fastest_steps_of_each_reactant_and_ligand": {"W((CH3)3CN)2(N(CH3)2)2*": [{"step": "W((CH3)3CN)2(N(CH3)2)2* → W((CH3)3CN)2(N(CH3)2)* + N(CH3)2*", "values": "as above"}, {"step": "W((CH3)3CN)2(N(CH3)2)2* → W(CH3C(CH2)(CH3)N)((CH3)3CN)(N(CH3)2)2* + H*", "rev-vdW-DF2": [-0.68, 0.55, 8.5, 9.3, 9.8], "r²SCAN+rVV10": [-0.81, 0.58, 8.1, 9.0, 9.6], "optB88-vdW": [-0.56, 0.64, 7.5, 8.5, 9.2], "RPBE": [-0.55, 0.68, 7.1, 8.2, 8.9], "bonds_at_the_saddle": "C–H 1.51 Å", "log10_prefactor": 14.1}, {"step": "W((CH3)3CN)2(N(CH3)2)2* → W((CH3)3CN)2(CH3NCH2)(N(CH3)2)* + H*", "rev-vdW-DF2": [-1.07, 0.54, 8.3, 9.1, 9.7], "r²SCAN+rVV10": [-1.29, 0.51, 8.5, 9.3, 9.8], "optB88-vdW": [-0.92, 0.7, 6.6, 7.7, 8.5], "RPBE": [-1.03, 0.88, 4.7, 6.1, 7.1], "bonds_at_the_saddle": "C–H 1.54 Å", "log10_prefactor": 13.8}, {"step": "W((CH3)3CN)2(N(CH3)2)2* → W((CH3)3CN)2(N(CH3)2)2(g)", "rev-vdW-DF2": [4.58, 4.58, -25.4, -16.9, -10.9], "r²SCAN+rVV10": [5.2, 5.2, -32.0, -22.3, -15.5], "optB88-vdW": [4.61, 4.61, -25.8, -17.2, -11.1], "RPBE": [0.61, 0.61, 13.0, 13.1, 13.1], "log10_prefactor": 23.4}], "O2*": [{"step": "O2* → 2 O*, with no saddle by assumption", "values": "as above"}, {"step": "O2* → 2 O*", "rev-vdW-DF2": [-6.97, 0.11, 11.4, 11.6, 11.7], "r²SCAN+rVV10": [-7.58, 0.09, 11.6, 11.8, 11.9], "optB88-vdW": [-6.98, 0.1, 11.5, 11.6, 11.8], "RPBE": [-6.43, 0.18, 10.6, 10.9, 11.2], "bonds_at_the_saddle": "O–O 1.30 Å", "log10_prefactor": 12.5}, {"step": "O2* → O2(g)", "rev-vdW-DF2": [1.62, 1.62, -0.9, 2.0, 4.0], "r²SCAN+rVV10": [1.41, 1.41, 1.3, 3.8, 5.5], "optB88-vdW": [1.65, 1.65, -1.2, 1.7, 3.7], "RPBE": [1.17, 1.17, 3.9, 5.9, 7.3], "log10_prefactor": 16.2}], "NH3*": [{"step": "NH3* + N* → NH2* + NH*", "rev-vdW-DF2": [-0.66, 0.54, 7.7, 8.4, 8.9], "r²SCAN+rVV10": [-0.66, 0.58, 7.2, 8.0, 8.6], "optB88-vdW": [-0.64, 0.56, 7.4, 8.2, 8.7], "RPBE": [-0.48, 0.65, 6.5, 7.4, 8.1], "bonds_at_the_saddle": "N–H 1.23 Å, N–H 1.42 Å", "log10_prefactor": 13.1}, {"step": "N(CH3)2* + NH3* → HN(CH3)2* + NH2*", "rev-vdW-DF2": [-0.14, 0.75, 5.3, 6.4, 7.3], "r²SCAN+rVV10": [-0.14, 0.83, 4.3, 5.7, 6.6], "optB88-vdW": [-0.16, 0.72, 5.6, 6.7, 7.5], "RPBE": [-0.23, 0.7, 5.7, 6.8, 7.6], "bonds_at_the_saddle": "N–H 1.29 Å, N–H 1.31 Å", "log10_prefactor": 13.0}, {"step": "NH3* → NH2* + H*", "rev-vdW-DF2": [-0.87, 0.86, 4.8, 6.1, 7.0], "r²SCAN+rVV10": [-1.01, 0.85, 4.9, 6.1, 7.0], "optB88-vdW": [-0.84, 0.92, 4.1, 5.5, 6.5], "RPBE": [-0.72, 1.0, 3.3, 4.8, 5.9], "bonds_at_the_saddle": "N–H 1.33 Å", "log10_prefactor": 13.6}, {"step": "NH3* → NH3(g)", "rev-vdW-DF2": [1.21, 1.21, 3.5, 5.5, 6.9], "r²SCAN+rVV10": [1.33, 1.33, 2.2, 4.4, 6.0], "optB88-vdW": [1.2, 1.2, 3.6, 5.6, 7.0], "RPBE": [0.76, 0.76, 8.3, 9.5, 10.3], "log10_prefactor": 16.2}], "(CH3)3CN*": [{"step": "(CH3)3CN* → CH3C(CH2)(CH3)N* + H*", "rev-vdW-DF2": [-0.32, 0.85, 5.2, 6.5, 7.4], "r²SCAN+rVV10": [-0.48, 0.87, 5.0, 6.4, 7.3], "optB88-vdW": [-0.18, 0.95, 4.1, 5.6, 6.7], "RPBE": [-0.12, 0.98, 3.8, 5.3, 6.4], "bonds_at_the_saddle": "C–H 1.56 Å", "log10_prefactor": 14.0}, {"step": "(CH3)3CN* + O* → CH3C(CH2)(CH3)N* + OH*", "rev-vdW-DF2": [0.97, 1.61, -3.7, -0.9, 1.0], "r²SCAN+rVV10": [0.93, 1.66, -4.2, -1.4, 0.6], "optB88-vdW": [1.09, 1.7, -4.7, -1.7, 0.3], "RPBE": [1.17, 1.8, -5.7, -2.6, -0.4], "bonds_at_the_saddle": "C–H 1.56 Å, H–O 1.13 Å", "log10_prefactor": 13.2}], "N(CH3)2*": [{"step": "N(CH3)2* → CH3NCH2* + H*", "values": "as above"}, {"step": "N(CH3)2* + NH3* → HN(CH3)2* + NH2*", "values": "as above"}]}, "the_precursor_alone": {"about": "One dose and purge of the precursor on the clean face at 400 °C, in rev-vdW-DF2's simulation.", "gases_given_off_less_taken_up_per_nm2": {"H2(g)": 11, "W((CH3)3CN)2(N(CH3)2)2(g)": -0.76, "N2(g)": 0.04, "CH3C(CH2)CH3(g)": 0.0084}, "left_on_each_nm2": {"C2*": 4.5, "N*": 2.9, "C*": 0.061}, "one_of_its_routes": "W((CH3)3CN)2(N(CH3)2)2(g) → W(s) + 15 H2(g) + 6 C2* + 4 N*", "steps": [{"step": "W((CH3)3CN)2(N(CH3)2)2(g) → W((CH3)3CN)2(N(CH3)2)2*", "values": "as above"}, {"step": "W((CH3)3CN)2(N(CH3)2)2* → W((CH3)3CN)2(N(CH3)2)* + N(CH3)2*", "values": "as above"}, {"step": "W((CH3)3CN)2(N(CH3)2)* → W((CH3)3CN)2* + N(CH3)2*", "values": "as above"}, {"step": "W((CH3)3CN)2* → W(CH3C(CH2)(CH3)N)((CH3)3CN)* + H*", "values": "as above"}, {"step": "W(CH3C(CH2)(CH3)N)((CH3)3CN)* → W((CH3)3CN)* + CH3C(CH2)(CH3)N*", "values": "as above"}, {"step": "W((CH3)3CN)* → W(CH3C(CH2)(CH3)N)* + H*", "values": "as above"}, {"step": "W(CH3C(CH2)(CH3)N)* → W* + CH3C(CH2)(CH3)N*", "values": "as above"}, {"step": "CH3C(CH2)(CH3)N* → CH3C(CH3)N* + CH2*", "times": "2", "values": "as above"}, {"step": "CH3C(CH3)N* → CH3C(CH2)N* + H*", "times": "2", "values": "as above"}, {"step": "CH3C(CH2)N* → CH3C(CH)N* + H*", "times": "2", "values": "as above"}, {"step": "CH3C(CH)N* → CH3CN* + CH*", "times": "2", "values": "as above"}, {"step": "N(CH3)2* → CH3NCH2* + H*", "times": "2", "values": "as above"}, {"step": "CH3NCH2* → CH3NCH* + H*", "times": "2", "values": "as above"}, {"step": "CH3NCH* → CH3N* + CH*", "times": "2", "values": "as above"}, {"step": "CH3CN* → CH2CN* + H*", "times": "2", "values": "as above"}, {"step": "CH2CN* → CHCN* + H*", "times": "2", "values": "as above"}, {"step": "CHCN* → CN* + CH*", "times": "2", "values": "as above"}, {"step": "CH3N* → CH2N* + H*", "times": "2", "values": "as above"}, {"step": "CH2N* → HCN* + H*", "times": "2", "values": "as above"}, {"step": "HCN* → CH* + N*", "times": "2", "rev-vdW-DF2": [-0.8, 0.97, 3.3, 5.0, 6.3], "r²SCAN+rVV10": [-0.92, 1.04, 2.6, 4.5, 5.8], "optB88-vdW": [-0.84, 0.92, 3.9, 5.5, 6.7], "RPBE": [-0.83, 0.98, 3.2, 5.0, 6.2], "bonds_at_the_saddle": "C–N 2.00 Å", "log10_prefactor": 13.6}, {"step": "CN* → C* + N*", "times": "2", "values": "as above"}, {"step": "CH2* → CH* + H*", "times": "2", "values": "as above"}, {"step": "CH* → C* + H*", "times": "10", "values": "as above"}, {"step": "2 C* → C2*", "times": "6", "rev-vdW-DF2": [-0.17, 1.71, -4.8, -1.7, 0.5], "r²SCAN+rVV10": [-0.07, 1.87, -6.5, -3.1, -0.7], "optB88-vdW": [-0.24, 1.65, -4.1, -1.1, 1.0], "RPBE": [-0.37, 1.5, -2.5, 0.2, 2.2], "bonds_at_the_saddle": "C–C 2.04 Å", "log10_prefactor": 13.4}, {"step": "2 H* → H2*", "times": "15", "values": "as above"}, {"step": "H2* → H2(g)", "times": "15", "values": "as above"}, {"step": "W* → W(s)", "values": "as above"}]}, "by_thermodynamics": {"about": "Each reactant's most favourable overall reaction by itself or with the film, whatever its rate, among the calculated solids and this network's gases, by rev-vdW-DF2's free energy at 300 °C.", "W((CH3)3CN)2(N(CH3)2)2": {"reaction": "19 W(s) + W((CH3)3CN)2(N(CH3)2)2(g) → 4 W2N(s) + 12 WC(s) + 15 H2(g)", "electronic energy, and free energy at 200, 300 and 400 °C with each gas at 1 bar, in eV": {"rev-vdW-DF2": [-3.32, -14.01, -15.5, -17.01], "r²SCAN+rVV10": [-1.7, -12.39, -13.88, -15.39], "optB88-vdW": [-2.78, -13.46, -14.96, -16.47], "RPBE": [2.72, -7.97, -9.46, -10.97]}, "agreement": "The functionals agree on the sign at 300 °C, where they differ by up to 6.04 eV, or 45% of its mean size."}, "O2": {"reaction": "0.7234 W(s) + O2(g) → 0.04255 W17O47(s)", "electronic energy, and free energy at 200, 300 and 400 °C with each gas at 1 bar, in eV": {"rev-vdW-DF2": [-6.19, -5.28, -5.1, -4.92], "r²SCAN+rVV10": [-6.32, -5.42, -5.24, -5.06], "optB88-vdW": [-6.47, -5.56, -5.38, -5.2], "RPBE": [-5.42, -4.51, -4.33, -4.15]}, "agreement": "The functionals agree on the sign at 300 °C, where they differ by up to 1.05 eV, or 21% of its mean size."}, "NH3": {"reaction": "2 W(s) + NH3(g) → W2N(s) + 3/2 H2(g)", "electronic energy, and free energy at 200, 300 and 400 °C with each gas at 1 bar, in eV": {"rev-vdW-DF2": [0.04, -0.4, -0.43, -0.46], "r²SCAN+rVV10": [0.22, -0.22, -0.25, -0.29], "optB88-vdW": [-0.04, -0.48, -0.51, -0.54], "RPBE": [0.71, 0.27, 0.24, 0.21]}, "agreement": "The functionals disagree on the sign at 300 °C, where they differ by up to 0.75 eV, or 210% of its mean size."}}, "decomposition_in_the_gas": {"method": "Single points in Gaussian bases in our DFT code, on PBE0-D3(BJ) structures, for the single steps that a search with the learned potential OrbMol-v2 found likeliest. Saddles have transition-state theory's rates, and bonds that break without one a ceiling, from rejoining at every collision. The rates are for 10 Pa of the vapour in 100 Pa of N2, and are forward ones alone, so less is lost where the products rejoin. Surfaces, chains and routes of several steps aren't counted, and can be far faster. Against 5 measured rates of silanes' and aluminium alkyls' eliminations at high pressure, the rates were off by a mean factor of 18.1 in ωB97M-V, 19.8 in PBE0-D3(BJ) and 86.0 in r²SCAN-D4. As free-energy barriers, in ωB97M-V, 8 differences between them of over 0.2 eV (0.68 on average) were 29% off, and 100% had the right sign. So ωB97M-V missed our pass mark (tenfold, with differences under 50% off and 85% right in sign). No transition metal's rate was checked, nor the slowing at low pressure. These rates aren't in the simulation.", "W((CH3)3CN)2(N(CH3)2)2": {"fastest_at_400_°C": "W((CH3)3CN)2(N(CH3)2)2 → W((CH3)3CN)2(CH3NCH2) + HN(CH3)2", "log10 of the calculated channels' forward rate per second at 200, 300 and 400 °C": {"ωB97M-V": [-10.3, -5.3, -1.9], "PBE0-D3(BJ)": [-10.3, -5.1, -1.4], "r²SCAN-D4": [-8.5, -3.5, -0.1], "ωB97M(2)": [-10.2, -5.3, -1.8]}}, "O2": {"fastest_at_400_°C": "O2 → 2 O", "log10 of a ceiling on the calculated channels' forward rate per second at 200, 300 and 400 °C": {"ωB97M-V": [-48.3, -38.7, -32.0], "PBE0-D3(BJ)": [-49.1, -39.4, -32.5], "r²SCAN-D4": [-51.4, -41.2, -34.1], "ωB97M(2)": [-47.9, -38.4, -31.7], "CCSD(T)": [-45.8, -36.6, -30.2]}}, "NH3": {"fastest_at_400_°C": "NH3 → NH2 + H", "log10 of a ceiling on the calculated channels' forward rate per second at 200, 300 and 400 °C": {"ωB97M-V": [-38.2, -29.6, -23.6], "PBE0-D3(BJ)": [-36.8, -28.6, -22.7], "r²SCAN-D4": [-36.3, -28.1, -22.3], "ωB97M(2)": [-38.4, -29.8, -23.8], "CCSD(T)": [-37.9, -29.4, -23.5]}}}}, "simulated_growth": {"about": "Simulated every 25 °C. Growth is the metal's atoms a nm² in the last cycle, and counts from 0.15. It's unlimited, as in chemical vapour deposition, if it's over 30 or if a dose of the precursor by itself still deposits over a quarter as much after 200 to 1,900 s of it, on the shared steps, which lack any traps or routes that this cycle's add. That deposit may then still be changing, by tenfold or more. What one reactant deposits otherwise is named at about that share, and etching is a net loss of the metal. Such rates assume an endless supply of gas. Self-limited growth needn't be saturated, since the cycle may clear the residues that stop a reactant by itself. A window is where growth is self-limited, the metal's share of the deposit is within 9 at.% of the film's, the precursor doesn't go on depositing with its residues, and no foreign solid is named. One is named only if it's favoured at the end of every dose (in unlimited growth, of the precursor's), among the elements and the incomplete set of compounds, nearly all binary, that were calculated. The face also has to hold over one atom a nm² of each of its foreign elements, even if only in whole ligands, so a solid may be favoured within a window too. Of several, the one that gains most for each of its atoms is named, though another may be more stable. All four functionals put every checked deposition from a halide, a carbonyl or RuO4 too far uphill, by about half of its enthalpy's mean size, so a lack of growth, or etching, may be false even where they agree.", "doubt": "The precursor's carbon has no sink in the model's main runs, so any that stays shuts the face, and limits the growth by assumption. A lack of deposition by the precursor alone, or a window's upper end, is therefore no sign that it's stable. In the other limit, if its carbon can also become graphite with no barrier, which may be too easy, the precursor alone first goes on depositing at 450 °C in rev-vdW-DF2. Only bare C atoms and chains become graphite, so any other fragments can jam the face, and delay that by over 100 K. Near or below the simulated amounts of O*, DFT's layers rebuild the face or react, so their saturation is unsure, and a real face may go on reacting.", "rev-vdW-DF2": {"outcomes": {"50 to 425 °C": "no growth of W, with solid W17O47 favoured", "450 to 650 °C": "self-limited growth"}, "°C": [100, 150, 200, 250, 300, 350, 400], "W in a cycle": [0, 0, 0, 0, 0, 0, 0], "W from the precursor alone, with no sink for its carbon": [0, 0, 0, 0, 0, 0, 0], "W from the precursor alone, if its residues can form solids, and its carbon graphite, with no barrier": [0, 0, 0, 0, 0, 0, 0.022], "C left in broken ligands by its first dose": [12, 12, 11, 10, 10, 9.5, 9.0], "at_400_°C_where_the_cycles_give_no_growth": {"left_on_each_nm2": {"O*": 19, "CN*": 6.2, "WO(N(CH3)2)*": 0.18, "WO((CH3)3CN)*": 0.12}}}, "r²SCAN+rVV10": {"outcomes": {"50 °C": "no growth of W, with solid W17O47 favoured", "75 °C": "no growth of W, with solid WO3 favoured", "100 °C": "no growth of W, with solid W17O47 favoured", "125 °C": "no growth of W, with solid WO3 favoured", "150 to 475 °C": "no growth of W, with solid W17O47 favoured", "500 to 650 °C": "self-limited growth"}, "°C": [100, 150, 200, 250, 300, 350, 400], "W in a cycle": [0, 0, 0, 0, 0, 0, 0], "W from the precursor alone, with no sink for its carbon": [0, 0, 0, 0, 0, 0, 0], "W from the precursor alone, if its residues can form solids, and its carbon graphite, with no barrier": [0, 0, 0, 0, 0, 0, 0], "C left in broken ligands by its first dose": [11, 12, 11, 10, 10, 9.8, 9.5], "at_400_°C_where_the_cycles_give_no_growth": {"left_on_each_nm2": {"O*": 19, "CN*": 4.9, "WO(N(CH3)2)*": 0.75}}}, "optB88-vdW": {"outcomes": {"50 to 400 °C": "no growth of W, with solid W17O47 favoured", "425 °C": "self-limited growth, with solid W2N favoured", "450 to 650 °C": "self-limited growth"}, "°C": [100, 150, 200, 250, 300, 350, 400], "W in a cycle": [0, 0, 0, 0, 0, 0, 0], "W from the precursor alone, with no sink for its carbon": [0, 0, 0, 0, 0, 0, 0], "W from the precursor alone, if its residues can form solids, and its carbon graphite, with no barrier": [0, 0, 0, 0, 0, 0, 0.022], "C left in broken ligands by its first dose": [9.0, 12, 11, 10, 9.8, 9.5, 8.8], "at_400_°C_where_the_cycles_give_no_growth": {"left_on_each_nm2": {"O*": 19, "CN*": 6.1, "WO((CH3)3CN)*": 0.19, "WO(N(CH3)2)*": 0.13}}}, "RPBE": {"outcomes": {"50 to 150 °C": "no growth of W, with solid WO3 favoured", "175 °C": "no growth of W, with solid W17O47 favoured", "200 to 225 °C": "no growth of W, with solid WO3 favoured", "250 to 275 °C": "no growth of W, with solid W17O47 favoured", "300 °C": "no growth of W, with solid WO3 favoured", "325 to 425 °C": "no growth of W, with solid W17O47 favoured", "450 to 650 °C": "no growth of W"}, "°C": [100, 150, 200, 250, 300, 350, 400], "W in a cycle": [0, 0, 0, 0, 0, 0, 0], "W from the precursor alone, with no sink for its carbon": [0, 0, 0, 0, 0, 0, 0], "W from the precursor alone, if its residues can form solids, and its carbon graphite, with no barrier": [0, 0, 0, 0, 0, 0, 0], "C left in broken ligands by its first dose": [1.1, 0.96, 1.1, 2.8, 2.0, 1.3, 0.81], "at_400_°C_where_the_cycles_give_no_growth": {"left_on_each_nm2": {"O*": 14, "CN*": 1.8}}}, "rev-vdW-DF2, if every adsorbate crowds every other": {"50 to 150 °C": "no growth of W, with solid W17O47 favoured", "175 to 225 °C": "no growth of W, with solid C favoured", "250 to 650 °C": "no growth of W, with solid W17O47 favoured"}}, "one_simulated_cycle": {"about": "Cycle 12 of rev-vdW-DF2's simulation at 450 °C, on each nm². Only the largest amounts are given.", "doses": [{"dose": "W((CH3)3CN)2(N(CH3)2)2", "gases_given_off_less_taken_up": {"H2(g)": 13, "CO(g)": 2.0, "CO2(g)": 1.4, "N2(g)": 1.2, "W((CH3)3CN)2(N(CH3)2)2(g)": -0.86}, "left_after_its_purge": {"O*": 12, "C2*": 3.4, "CN*": 1.8, "N*": 1.0, "C*": 0.23}}, {"dose": "O2", "gases_given_off_less_taken_up": {"O2(g)": -10, "CO2(g)": 7.0, "N2(g)": 0.5}, "left_after_its_purge": {"O*": 18, "CN*": 1.8}}, {"dose": "NH3", "gases_given_off_less_taken_up": {"O2(g)": 0.62}, "left_after_its_purge": {"O*": 17, "CN*": 1.8}}]}, "simulated_window_up_to_400_°C": {"rev-vdW-DF2": "none", "r²SCAN+rVV10": "none", "optB88-vdW": "none", "RPBE": "none", "agreement": "No functional has one.", "rev-vdW-DF2, if every adsorbate crowds every other": "none", "solids_within_a_cycle": "At 450 °C rev-vdW-DF2 favours solid WC after W((CH3)3CN)2(N(CH3)2)2, by 0.27 eV an atom; and W17O47 after O2, by 1.62 eV an atom; and W17O47 after NH3, by 1.36 eV an atom. The model keeps such atoms on top, for another dose to remove, so a real film may be less pure, or that solid."}}